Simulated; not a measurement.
{"formula": "Ag2CdSnTe3S", "space_group": "Cm", "property": "surface energy and band edges", "of": {"face": "(0 1 0)", "terminations": ["CdSnTeS, with Ag at 1.98 Å beneath it as cut", "Ag, with 2 Te at 0.25 Å beneath it as cut"]}, "method": {"name": "r²SCAN+rVV10 on a slab, with HSE06 for the band edges that are marked so", "program": "dft", "known_error": "In our tests on ten faces, ionisation energies were on average 0.4 eV off in HSE06 and 0.8 in r²SCAN, and up to 1.1 and 1.7 too low (MgO), and seven faces' affinities 0.3 and 0.4 eV off on average, and up to 0.9 and 1.2; the surface energy is untested."}, "notes": ["The band edges given are the crystal's own.", "The surface stress is rough: in our test on one face of a metal, it went from 0.8 to 1.9 N/m with the mesh and the thickness.", "The cut breaks 1.8 Ag–S (2.50 Å), 1.8 Ag–Te (2.79 Å), 1.8 Cd–Te (2.83 Å) and 1.8 Sn–Te (2.76 Å) bonds per nm², for the two new faces together.", "The slab's two sides differ, so its energy and stress are their means, and any pair of numbers is in the order of the terminations.", "The slab is bare and stoichiometric. A learned potential (PET-OMat) chose its cut and starting positions, from which r²SCAN+rVV10 relaxed it, with its middle held. A reconstruction may have been missed.", "The remaining notes are on the crystal's structure and ground state.", "The ground state's two gaps alone don't show whether spin–orbit coupling has inverted the bands.", "r²SCAN+rVV10 puts Cu's and Ag's filled d levels too high, so such a compound's gap is typically 0.6 to 1.1 eV too narrow, and can close."], "caution": "Some of these results are doubtful; see the notes after them.", "structure": {"cell": {"a": 8.717, "b": 8.92, "c": 7.634, "beta": 124.19}, "sites": [["Ag", "4b", 0, 0.2223, 0], ["Cd", "2a", 0.4851, 0, 0.4593], ["Sn", "2a", 0.0106, 0, 0.4704], ["Te", "2a", 0.6248, 0, 0.2001], ["Te", "4b", 0.1201, 0.2478, 0.7316], ["S", "2a", 0.1262, 0, 0.2415]], "relaxed_in": "r²SCAN+rVV10", "starting_structure": "a calculated one from the Open Quantum Materials Database", "slab": {"atoms": 40, "thickness_A": 22.3, "surface_cell": {"a": 7.63, "b": 7.71, "gamma": 110.8}}}, "values": {"mean_surface_energy_J_per_m2": 0.48, "ionisation_energy_eV": [5.23, 5.39], "electron_affinity_eV": [4.99, 5.16], "ionisation_energy_hse06_eV": [5.34, 5.68], "electron_affinity_hse06_eV": [4.68, 5.01], "work_function_eV": [5.26, 5.43], "mean_tensile_surface_stress_averaged_over_directions_N_per_m": 0.8, "outer_atoms_move_out_from_slab_middle_A": [{"Sn": 0.22, "S": 0.04, "Cd": -0.55, "Te": 0.2}, {"Ag": -0.88}]}, "ground_state": {"method": "r²SCAN+rVV10", "program": "dft", "energy_above_hull_meV_per_atom": 53, "magnetic_order": "none"}, "notes_on_the_results": {"notes": ["Relaxing moves Ag atoms by up to 1.3 Å, so the values are of a face that has rearranged, and may no longer end as it was cut.", "The slab has no gap, because its faces have states of their own or charge passes between them. Moments or a larger reconstruction could open a gap and lower the energy.", "HSE06 was run on a mesh that is coarse for a slab with no gap, so its band edges are less sure.", "The values leave out spin–orbit coupling, which takes the crystal's gap from 0.24 to 0.15 eV, and can move both band edges. If it inverts the bands, the real face may have states that cross the gap.", "Another cut of this face, which the learned potential puts about as low or lower, wasn't calculated to the end or failed a check."]}, "run_times": {"this_property": ["The learned potential PET-OMat, first guess at the structure, which DFT may not use (8 atoms): 10 s on 4 vCPUs (Intel Xeon).", "The learned potential PET-OMat, screening and relaxations of candidate slabs, 4 runs (at most 128 atoms): from 61 s (1 face) to 5.6 min (13 faces) on 16 vCPUs, summing to 9.3 min.", "r²SCAN+rVV10 single point (24 atoms, 25 k-points, cell with vacuum): 4 s on one H100 GPU.", "r²SCAN+rVV10 single point, 4 runs (8 atoms): from 24 s (128 k-points) to 3.3 min (864 k-points) on 4 vCPUs, summing to 5.4 min.", "r²SCAN+rVV10 single point, 2 runs (32 atoms, cell with vacuum): 51 s (20 k-points) and 2.3 min (72 k-points) on 16 vCPUs (AMD EPYC).", "r²SCAN+rVV10 relaxation in a fixed cell, 12 runs (cell with vacuum): from 25 s (24 atoms, 12 k-points, 6 steps) to 7.2 min (64 atoms, 6 k-points, 11 steps) on 16 vCPUs, summing to 26 min.", "r²SCAN+rVV10 single point, 29 runs: from 9 s (24 atoms, 9 k-points, cell with vacuum) to 7.4 min (64 atoms, 35 k-points, cell with vacuum) on 16 vCPUs, summing to 66 min.", "r²SCAN+rVV10 single point (16 atoms, 72 k-points): 76 s on 4 vCPUs (Intel Xeon 6975P-C).", "r²SCAN+rVV10 single point with band energies, 4 runs (cell with vacuum): from 43 s (32 atoms, 20 k-points, bands at 20 k-points) to 2.2 min (64 atoms, 12 k-points, bands at 17 k-points) on 16 vCPUs (AMD EPYC), summing to 7.3 min.", "HSE06 single point with band energies, 2 runs (8 atoms, 75 k-points): 48 s (bands at 3 k-points) and 50 s (bands at 5 k-points) on 16 vCPUs (AMD EPYC).", "HSE06 single point (8 atoms, 75 k-points): 59 s on 16 vCPUs (Intel Xeon 6975P-C).", "r²SCAN+rVV10 single point with band energies (8 atoms, 75 k-points, bands at 1 k-point): 8 s on 4 vCPUs (AMD EPYC 9R45).", "HSE06 single point, 2 runs (24 atoms, 9 k-points, cell with vacuum): 2.8 to 3.2 min each on 16 vCPUs (Intel Xeon).", "Together these used 33 vCPU-hours and 4 s of an H100.", "These runs were for 8 cuts of its faces together."]}}